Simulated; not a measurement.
{"formula": "Ba3Lu2O6", "space_group": "I4/mmm", "property": "core-level shift in X-ray photoemission", "of": {"line": "Ba 3d", "reference": "barium, in space group 229"}, "method": {"name": "r²SCAN without spin–orbit coupling, with a core electron taken out of one atom in a supercell of 88 atoms, and the valence electrons relaxed (ΔSCF). Our own script subtracts the reference crystal's result", "program": "VASP 6.6.1, with our DFT code and pydefect 0.10.1 for a charged supercell's images", "known_error": "In our tests on 16 lines of oxides with a gap, 11 shifts were 0.4 to 1.5 eV above the measured ones, by 1.1 on average, and the others, which were Ti's and those of the narrow-gap Bi₂O₂Se, were up to 0.8 below them."}, "notes": ["The hole leaves the supercell charged. The screening part includes a correction of +0.29 eV for its periodic images, with the electrons' permittivity of 3.8 to 4.1 that our DFT code gives in r²SCAN.", "Counted from the valence band's top, as the known error's measurements of such crystals are too, a shift tells as much of that top as of the atom's charge. Counted from the Fermi level, as most spectra are, the line would lie higher by up to that top's real distance from the conduction band. The top is r²SCAN's, whose error differs between kinds of state, so a small shift between two crystals with unlike tops may be the functional's.", "The f states of Lu are treated as ordinary bands, without spin–orbit coupling or a correction for their correlation. If they lie at the valence band's top, the energy, which is counted from there, is less sure than usual.", "The sites of Ba are numbered as the structure lists them, and a value without a site is the mean over its atoms.", "A positive shift is a higher binding energy than the reference's. The initial-state part is from the level's depth in the ground state, and the screening part is positive where the hole is screened less well than in the reference. Satellites, vibrations and surfaces are left out.", "The level's depth is from the crystal's own cell, and the screening part from two runs of the supercell with the same settings, with the hole and without. There the hole's atom is a species of its own, and the others may have softer PAW files.", "The reference was calculated at its measured structure.", "The remaining notes are on the crystal's structure and ground state.", "The gap in r²SCAN is typically 20 to 30% too narrow, by our tests."], "structure": {"cell": {"a": 4.296, "c": 21.443}, "sites": [["Ba", "2a", 0, 0, 0], ["Ba", "4e", 0, 0, 0.1825], ["Lu", "4e", 0, 0, 0.3982], ["O", "4e", 0, 0, 0.3021], ["O", "8g", 0, 0.5, 0.0838]], "relaxed_in": "r²SCAN", "starting_structure": "a calculated one, made by putting other elements into a structure from the Materials Project or the Crystallography Open Database and relaxing it with the learned potential PET-OMat"}, "values": {"binding_energy_from_the_valence_band_top_eV": 778.49, "binding_energy_shift_eV": -2.01, "initial_state_part_eV": -3.77, "screening_part_eV": 1.77, "binding_energy_from_the_valence_band_top_by_site_eV": {"Ba1": 777.85, "Ba2": 778.81}, "binding_energy_shift_by_site_eV": {"Ba1": -2.65, "Ba2": -1.69}, "initial_state_part_by_site_eV": {"Ba1": -4.44, "Ba2": -3.44}, "screening_part_by_site_eV": {"Ba1": 1.79, "Ba2": 1.75}, "counted_from": "the valence band's top", "reference_counted_from": "the Fermi level"}, "ground_state": {"method": "r²SCAN", "program": "our DFT code", "energy_above_hull_meV_per_atom": 16, "magnetic_order": "none"}, "run_times": {"this_property": ["Our DFT code, r²SCAN DFPT permittivity and Born charges with their ground state (11 atoms, 100 k-points, further k-points of its own for the field's response): 13 s on 16 vCPUs (AMD EPYC).", "pydefect, image-charge correction: 2 s on 4 vCPUs (Intel Xeon).", "Its runs, timed or not, include those on its reference."]}}